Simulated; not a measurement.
{"formula": "Zr0.875Sn0.125O2", "space_group": "P2_1/c", "property": "random alloy", "of": {"alloy": "Zr1-xSnxO2", "x": 0.125}, "method": {"name": "r²SCAN on a special quasirandom cell of 120 atoms, at 0 K and without the entropy of mixing; the gap is HSE06's without spin–orbit coupling, self-consistent on one k-point, plus what a dense mesh adds in the end members, and with degenerate band edges averaged", "program": "The DFT code, and icet 4.0 for the arrangement"}, "notes": ["In our tests two codes' mixing energies differed by up to 1.3 meV per atom, which here would be 0.04 eV in the interaction parameter.", "The distances are means over each shared site's 7 nearest atoms.", "The formation energy is relative to ω-Zr (lower in r²SCAN than its usual form), grey Sn and O₂ molecules.", "Our list of phases has no other structure of this formula, so none was compared.", "Coordinates of k are in the reciprocal axes of the conventional cell."], "caution": "Some of these results are doubtful; see the notes after them.", "structure": {"cell": {"a": 5.157, "b": 5.182, "c": 5.374, "beta": 98.68}, "sites": [[{"Zr": 0.875, "Sn": 0.125}, "4e", 0.2265, 0.0386, 0.2907], ["O", "4e", 0.0506, 0.7453, 0.5319], ["O", "4e", 0.4347, 0.1813, 0.642]], "relaxed_in": "r²SCAN", "starting_structure": "one between the relaxed ZrO2 and SnO2, both begun in the structure of ZrO2, which is a measured one from the Crystallography Open Database"}, "values": {"band_gap_eV": 5.08, "band_gap_with_spin_orbit_eV": 5.08, "gap_type": null, "bowing_at_this_x_eV": null, "end_members_gaps_in_this_structure_eV": {"ZrO2": 5.21}, "mixing_energy_meV_per_atom": 19.2, "interaction_parameter_eV_per_shared_site": 0.527, "formation_energy_eV_per_atom": -3.487, "density_g_per_cm3": 5.93, "volume_Å3_per_atom": 11.83, "volume_above_vegards_law_percent": 0.0, "mean_nearest_neighbour_distances_Å": {"Zr–O": 2.17, "Sn–O": 2.17}}, "ground_state": {"method": "r²SCAN", "program": "dft", "energy_above_hull_meV_per_atom": 21}, "notes_on_the_results": {"notes": ["The conduction bottom has only 45% of its weight at zone-boundary point k = (0.5, 0, 0), unlike an end member's, so the gap counts as neither direct nor indirect. It may be narrower in a larger cell.", "The bowing has no value, since the end members' structures differ too much. Taken as they stand, the gaps would give 2.58 eV.", "That figure is of the gap from Γ to zone-boundary point k = (0.5, 0, 0), which is 5.21 eV in ZrO2 and 6.39 in SnO2.", "In the form that it relaxes to, SnO2 has a gap of 3.13 eV.", "SnO2 relaxes far from this structure, into space group Pbcn, and the mixing energy and Vegard's law are taken from that form.", "The structure is the supercell's average, in ZrO2's symmetry, and the atoms lie up to 0.20 Å from its sites. A learned potential took the relaxation's first steps, and DFT finished it."], "on_the_method": {"known_error": "In our tests on crystals other than halides to which it gave 4 to 6 eV, HSE06 missed 14 measured band gaps by 0.4 eV on average, nearly always too narrow, and 28 edges of absorption by as much, either way."}}, "run_times": {"this_property": ["r²SCAN single point, 7 runs (12 atoms): from 6 s (256 k-points) to 39 s (90 k-points, spin-polarised) on 4 vCPUs, summing to 2.1 min.", "r²SCAN relaxation, 4 runs (12 atoms): from 5 s (48 k-points, 2 steps) to 80 s (72 k-points, 13 steps) on 4 vCPUs, summing to 2.9 min.", "r²SCAN relaxation (120 atoms, 2×2×2 k-mesh, 6 steps): 13 min on 16 vCPUs (AMD EPYC).", "r²SCAN single point with band energies, 2 runs: 5 s (12 atoms, 72 k-points, bands at 148 k-points) and 2.6 min (120 atoms, 1 k-point, bands at 3 k-points) on 16 vCPUs.", "r²SCAN single point with band energies, 6 runs (12 atoms): from 6 s (72 k-points, bands at 31 k-points) to 10 s (72 k-points, bands at 11 k-points) on 4 vCPUs, summing to 42 s.", "The learned potential PET-MAD, first guess at the structure, which DFT may not use (12 atoms): 16 s on 4 vCPUs (AMD EPYC).", "The learned potential PET-MAD, relaxations of the shaken end members, with the choice of their supercell (120 atoms): 68 s on 4 vCPUs (AMD EPYC).", "HSE06 single point with band energies, 4 runs (12 atoms, bands at 5 k-points): from 29 s (40 k-points) to 67 s (64 k-points) on 16 vCPUs (AMD EPYC), summing to 3.7 min.", "icet and the learned potential PET-MAD, search for a special quasirandom structure, and its relaxation to start DFT from (120 atoms): 1.9 min on 4 vCPUs (AMD EPYC).", "r²SCAN+SOC single point with band energies, 2 runs (12 atoms, 10 k-points, bands at 5 k-points): 42 to 46 s each on 4 vCPUs (AMD EPYC).", "HSE06 single point with unfolded bands (120 atoms, 1 k-point, bands at 3 k-points): 15 min on 16 vCPUs (AMD EPYC).", "Together these used 9.9 vCPU-hours.", "Its runs, timed or not, include those on its pure end members."]}}